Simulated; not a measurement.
{"formula": "ScAlV2O6", "space_group": "P1", "property": "magnetic ordering temperature, exchange couplings and magnons", "method": {"name": "r²SCAN+U (U = 1 eV on V) fit to collinear orders' energies, with a classical Monte Carlo", "program": "The DFT code and UppASD 6.0.2", "known_error": "On oxides and fluorides with a U it was mostly too low, and came within a quarter of the measured ordering temperature for 7 of 9 in our first test but only 1 of 11 in a second, where it gave 0.1 to 2 times the measured one, and it was far too high for a ferromagnetic iodide."}, "notes": ["These values belong to the calculated collinear order, which may well not be the real one, and another order would have others.", "The couplings are from the energies of collinear orders, with the relaxed crystal held. 24 runs were made, in cells of up to 40 atoms. The k-meshes have 30 to 60 points.", "The Curie–Weiss temperature is much rougher than an ordering temperature, and can have the wrong sign where couplings compete.", "A coupling's neighbours are the number of such pairs that an atom of its first site has, on average.", "With the same couplings, quantum spins S would have mean-field and Curie–Weiss temperatures (S + 1)/S times as large as these classical ones.", "With a U the couplings and magnons may still be too strong. Classical spins order too low, which can hide that in the temperature.", "An element's sites are numbered as they come in the structure.", "The remaining notes are on the crystal's structure and ground state.", "In our tests on oxides, the gap in r²SCAN with a U missed measured ones by 0.5 eV on average, and was about as often too wide as too narrow.", "r²SCAN+U can choose the wrong magnetic order, or give one to a crystal that really has none.", "With a U, an order of the d orbitals can distort a crystal far more than it really does."], "caution": "Some of these results are doubtful; see the notes after them.", "structure": {"cell": {"a": 5.037, "b": 5.049, "c": 5.399, "alpha": 63.01, "beta": 62.3, "gamma": 60.69}, "sites": [["Sc", "1a", 0, 0, 0], ["Al", "1a", 0.5159, 0.5048, 0.4778], ["V", "1a", 0.2099, 0.1982, 0.3827], ["V", "1a", 0.718, 0.703, 0.8681], ["O", "1a", 0.1291, 0.4219, 0.6693], ["O", "1a", 0.3244, 0.9002, 0.1849], ["O", "1a", 0.4289, 0.7839, 0.6702], ["O", "1a", 0.5937, 0.3142, 0.1909], ["O", "1a", 0.7968, 0.1314, 0.6624], ["O", "1a", 0.8997, 0.5985, 0.1836]], "relaxed_in": "r²SCAN+U (U = 1 eV on V)", "starting_structure": "a calculated one from the Alexandria database"}, "values": {"curie_temperature_K": null, "mean_field_temperature_K": null, "curie_weiss_temperature_K": 59, "model_keeps_the_order": null, "magnon_bandwidth_meV": null, "mean_spins_with_what_they_induce_μB": {"V2": 2.0, "V1": 2.0}, "chief_couplings": [{"pair": "V2–V1", "distance_Å": 3.65, "neighbours": 1, "J_meV": -1.04}, {"pair": "V2–V1", "distance_Å": 3.65, "neighbours": 1, "J_meV": -0.64}, {"pair": "V2–V1", "distance_Å": 3.7, "neighbours": 1, "J_meV": 4.31}, {"pair": "V2–V1", "distance_Å": 3.73, "neighbours": 1, "J_meV": 5.04}, {"pair": "V2–V1", "distance_Å": 3.76, "neighbours": 1, "J_meV": 5.92}, {"pair": "V2–V1", "distance_Å": 3.76, "neighbours": 1, "J_meV": 2.25}, {"pair": "V1–V1", "distance_Å": 5.1, "neighbours": 2, "J_meV": -0.67}]}, "ground_state": {"method": "r²SCAN+U", "program": "dft", "energy_above_hull_meV_per_atom": 51, "magnetic_order": "ferromagnetic"}, "notes_on_the_results": {"notes": ["They are fitted to E = −Σ J e·e over pairs of unit vectors, so a positive J favours parallel spins. There are 16 couplings, out to 5.4 Å, which take in those of longer bonds. Of the couplings, 9 are too small to tell from none, and taken as none. The fit misses the energies by 0.46 meV per spin, where those energies span 17 meV per spin. With only 7 of the couplings it misses by 0.61, so the others may be standing in for something else, and the results are rough.", "All of one atom's couplings add up to: V2 +15.8, V1 +14.5 meV.", "Cooled in UppASD, the model ends in a spiral with a period of about 14 Å, 0.35 meV per spin below this order. That gain is 4.5% of the cooled state's energy. In that state the V2–V1 pairs at 3.65 Å that are parallel in this order have a mean cosine of −0.35, and the V2–V1 pairs at 3.76 Å that are parallel in this order have a mean cosine of +0.61. The gain is under twice what the fit misses its own energies by, so it doesn't show which state is really lower.", "In a classical Monte Carlo (UppASD) the cooled state orders at 28 K, against 61 K in mean field. Since that state isn't the collinear order that was calculated, neither of its temperatures is given as a value.", "The remaining notes are on the crystal's structure and ground state.", "The crystal's relaxation began in space group R3 with 10 atoms in the primitive cell, and didn't keep that symmetry."]}, "run_times": {"this_property": ["r²SCAN+U single point, 24 runs (spin-polarised): from 15 s (20 atoms, 60 k-points) to 74 s (40 atoms, 30 k-points) on 16 vCPUs (AMD EPYC), summing to 20 min.", "UppASD, classical Heisenberg Monte Carlo temperature scan with the model's ground state (4 spins and 14 couplings per cell, supercells of some thousands of spins): 2.8 min on 16 vCPUs (Intel Xeon).", "Together these used 6.0 vCPU-hours."]}}